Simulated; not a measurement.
{"formula": "RbNa3Ag2As2", "space_group": "Pm", "property": "refractive index and optical absorption", "method": {"name": "r²SCAN+rVV10 by independent particles, moved to HSE06's gap, without excitons, local fields, phonons or spin–orbit coupling", "program": "dft", "known_error": "In our tests on 54 crystals with direct gaps over 1.2 eV, it missed the refractive index measured below the gap by 3% on average, while Abbe numbers were about a quarter too high, and absorption near the edge was often only half the measured."}, "notes": ["The onsets share the error of HSE06's gap. In our tests on 80 compounds of Cu or Ag, HSE06 missed the measured gap by 0.35 eV on average, and was usually too narrow."], "caution": "The crystal's structure or ground state is in some doubt; see the notes after the results.", "structure": {"cell": {"a": 5.761, "b": 5.662, "c": 6.327, "beta": 102.22}, "sites": [["Rb", "1a", 0, 0, 0], ["Na", "1a", 0.3614, 0, 0.6592], ["Na", "1b", 0.0902, 0.5, 0.3748], ["Na", "1b", 0.7272, 0.5, 0.6866], ["Ag", "2c", 0.5486, 0.2534, 0.1835], ["As", "1a", 0.8013, 0, 0.4734], ["As", "1b", 0.2958, 0.5, 0.8854]], "relaxed_in": "r²SCAN+rVV10", "starting_structure": "a calculated one from the Open Quantum Materials Database"}, "values": {"refractive_index_at_long_wavelengths": 2.91, "electronic_permittivity": 8.46, "refractive_index_at_589_nm": 3.52, "refractive_index_at_589_nm_by_polarisation": {"at 35° from a": 3.07, "along b": 3.83, "at 47° from c": 3.91}, "birefringence_at_long_wavelengths": 0.656, "birefringence_at_589_nm": 0.841, "abbe_number": null, "onset_of_direct_absorption_at_1_per_μm_eV": 1.59, "onset_above_band_gap_eV": 0.6, "onset_of_direct_absorption_at_10_per_μm_eV": 1.86, "direct_absorption_at_589_nm_per_μm": 22, "efficiency_of_an_ideal_solar_cell_0.5_μm_thick_by_direct_absorption_percent": 16.2}, "ground_state": {"method": "r²SCAN+rVV10", "program": "dft", "energy_above_hull_meV_per_atom": 50, "magnetic_order": "none"}, "notes_on_the_results": {"notes": ["Every transition is moved up by 0.30 eV, which makes the least direct gap 1.57 eV, as in HSE06. The band gap in HSE06 is 0.99 eV, and without phonons nothing is absorbed between the two.", "The transition across r²SCAN+rVV10's least direct gap, at Γ, is weak: its Kane energy 2|p|²/m is 0.80 eV, as a mean over polarisations. That is summed over the 2 transitions within about 0.03 eV of the lowest. The first transition at that point whose mean Kane energy is 1 eV or more lies 0.24 eV higher.", "Some polarisation reaches 1 per μm at 1.57 eV, and at 1.75 eV all of them do, a spread of 0.18 eV. The first polarisation lies along b and the last at 49° from a, 90° apart.", "Up to 9 eV, the mean ε₂, smoothed by 0.1 eV, has a peak of 11 at 3.2 eV.", "Light of 589 nm lies above the direct gap, so the index there is the real part of a complex one, which we haven't tested and which can change fast with the wavelength. The mean index doesn't rise from 656 nm to 486, where it is 3.94 and 3.53, so it has no Abbe number.", "Sunlight (AM1.5G) offers 48.9 mA/cm² above the band gap of 0.99 eV, of which a film 500 nm thick on a mirror, with no reflection at its front, absorbs 25.8 by direct transitions. With only the radiative loss of a perfect absorber with that gap, a film's efficiency would be 16.2%. With so indirect a gap a real film also absorbs with a phonon's help, as silicon does, and could be far more efficient.", "The remaining notes are on the crystal's structure and ground state.", "At its size, the gap in r²SCAN+rVV10 is typically 20 to 40% too narrow, by our tests, and can be under half the real one."]}, "run_times": {"this_property": ["HSE06 single point with band energies (8 atoms, 80 k-points, bands at 5 k-points): 53 s on 16 vCPUs (Intel Xeon).", "r²SCAN+rVV10 single point with independent-particle optics (8 atoms, 160 k-points, 80-point k-mesh for the optics, 90 bands, k·p interpolation between the k-points): 73 s on 4 vCPUs (Intel Xeon).", "r²SCAN+rVV10 single point with independent-particle optics (8 atoms, 160 k-points, 1 k-point for the optics, 13 empty bands): 59 s on 4 vCPUs (Intel Xeon).", "Together these used 23 vCPU-minutes."]}}